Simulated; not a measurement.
{"formula": "CeNi", "space_group": "Cmcm", "property": "Bader charges", "method": {"name": "r²SCAN, with Bader's analysis of the density", "program": "our DFT code", "known_error": "In our tests on over 100 crystals, our DFT code's and VASP's mean charges of an element differed by 0.01 e in the median, and by about 0.3 e at most, in perchlorates, where our DFT code's match a calculation with all the electrons."}, "notes": ["A Bader charge is not an oxidation state: in a salt it's usually smaller, and in an alloy it also counts how the atoms share the space.", "Our own script averages the atoms' charges, and gives any maximum of the density on a bond between two like atoms of a non-metal or metalloid to those atoms.", "Electrons between the atoms, as in an electride, count as an atom's unless the density has a maximum there.", "The remaining notes are on the crystal's structure and ground state.", "A real form can lie above another if it is made at high pressure or temperature. DFT can also misrank two forms, as r²SCAN puts rutile above anatase, and hcp Co above bcc.", "r²SCAN leaves the 4f electron of trivalent Ce at the Fermi level, which can make an insulator a metal. A partly filled 4f shell has several states in r²SCAN, and a calculation can end in one that is up to 0.1 eV per atom above the lowest.", "r²SCAN can give a metal moments that are too large, or that the real one lacks, and can choose the wrong order."], "structure": {"cell": {"a": 3.581, "b": 11.029, "c": 4.151}, "sites": [["Ce", "4c", 0, 0.1361, 0.25], ["Ni", "4c", 0, 0.4233, 0.25]], "relaxed_in": "r²SCAN", "starting_structure": "a calculated one from the Materials Project"}, "values": {"mean_charges_e": {"Ce": 1.09, "Ni": -1.09}, "mean_basin_volumes_Å3": {"Ce": 21.9, "Ni": 19.1}}, "ground_state": {"method": "r²SCAN", "program": "our DFT code", "energy_above_hull_meV_per_atom": 123, "magnetic_order": "ferromagnetic"}, "notes_on_the_results": {"notes": ["The remaining notes are on the crystal's structure and ground state.", "The crystal lies 123 meV per atom above another structure of this formula, one from Alexandria in space group Fd-3m."]}, "run_times": {"this_property": ["Our DFT code, r²SCAN single point with Bader charges (4 atoms, 2,700 k-points, spin-polarised): 95 s on 16 vCPUs (AMD EPYC)."]}}